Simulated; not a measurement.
{"material": "amorphous SiO₂/largely crystalline HfO₂ with an oxide layer of 75% Al and 25% Hg", "family": "dipole layers between amorphous silica and largely crystalline hafnia", "design": {"dopant": "Al", "codopant": "Hg", "share": 25}, "added_cations_1e14_per_cm2": {"Al": 5.44, "Hg": 1.81}, "method": "Learned potentials made this structure. NEP89 quenched the two films, and PET-MAD relaxed them, and then, with every mass set to 25 u, melted the middle of the stack at 5000 K, held it at 3200 K for 4.5 ps, cooled it to 1400 K in 9 ps and then to 100 K, and relaxed it. r²SCAN at 500 eV (PAW, Γ point, dipole correction) then relaxed it for up to 12 steps, towards 0.12 eV/Å. Atoms tagged 0 stayed where the potentials put them, and those tagged 2 moved as one body. The undoped stacks' and crystalline oxides' values were calculated beforehand in the DFT code, with the same PAW files. A threshold shift is the vacuum step of a blank, which is the same stack with a layer of HfO₂, less this stack's.", "check_against_measurements": "This method missed its check: for six elements, differences between mean shifts were 0.32 V off, where 0.25 was allowed and predicting no change gives 0.44. That supports a large change's direction, and not its size. The other quantities are unchecked. Measured with Al alone, in other stacks: +40 mV for each 10¹⁴/cm² (Suarez-Segovia et al., IEEE Electron Device Letters), and +0.12 V for 0.56 nm of its oxide (Zheng et al., IEEE Transactions on Electron Devices, 2022). No measured shift was compared for Hg.", "limits": "There is no silicon channel, gate metal or fixed charge, and the layer was put at the interface by hand. The potentials have no explicit long-range electrostatics. PET-MAD's energies favour large dipoles more than r²SCAN's do, so it probably exaggerates differences between layers. The slab's free faces can set its gap. The melt's height is fixed by an assumed volume for each oxide, which the added thickness mostly repeats.", "note": "This is one small glass. Its step scatters from glass to glass by 0.6 to 1.2 V, depending on the layer, so only the mean of many is a prediction. A state's shares are as the DFT code divides it among the atoms, and another division would give other shares.", "zero_of_the_shifts": "The blank only adds HfO₂ to HfO₂, which should shift nothing, yet its vacuum step lies 0.26 ± 0.05 V from that of the stack with no layer, for an unknown cause. So the zero of these shifts is unsure by about that much, and those from the blank were mostly more negative than the measured ones.", "threshold_shift_of_all_cells_V": {"mean": -0.363, "standard_error": 0.088, "cells": 101, "mean_from_the_stack_with_no_layer": -0.082}, "r2SCAN": {"vacuum_step_hafnia_less_silica_eV": -1.994, "slab_gap_eV": 2.317, "highest_filled_state_shares": {"Si": 0.0, "O": 0.96, "Hf": 0.04, "Hg": 0.0, "Al": 0.0}, "lowest_empty_state_shares": {"Si": 0.0, "O": 0.46, "Hf": 0.06, "Hg": 0.46, "Al": 0.02}, "threshold_shift_V": 0.128, "largest_force_left_eV_per_angstrom": 1.321, "dopants": {"Al": {"effective_coordination_number": 4.34, "oxygen_bond_angstrom": 1.799, "share_of_its_oxygens_on_Si": 0.36, "share_of_its_oxygens_on_Hf": 0.72}, "Hg": {"effective_coordination_number": 2.08, "oxygen_bond_angstrom": 2.033, "share_of_its_oxygens_on_Si": 0.25, "share_of_its_oxygens_on_Hf": 0.75}}, "Si_O_Si_bridges": 42, "oxygens_on_one_Si": 12, "O_O_bonds": 0}, "structure_from_the_learned_potentials": {"cell_angstrom": [10.5, 10.5, 29.0], "elements": "Si O O O O Si O Si O O O O O O O O Si O O O O Si Si O Si Si Si Si O O O O O O O O O Si O O O Si Si O O O Si O Si Si Si Si O O Si O O O O O O O Si Si O O Si Si O Si O O O O O O O Hf O O O O O O Hf Hf Hf Hf Hf Hf Hf O O Hf Hf Hf Hf Hf Hf Hf Hf Hf Hf O O O O O Hf O O O Hf O O Hf O O O O O O O O O O O O O Hf O O Hf O O O O O Hf O O O O O O O O Hg Hg Al O O Al O Al O O O O Al Al O Al", "tags": "0000011001100101111111111000100010000001101111100111010010010100111111102211121211121211122221211111122122122111212211122212221222112222111221121111111111111111111", "positions_angstrom": [[9.438, 1.567, 7.464], [3.667, 6.087, 7.623], [10.252, 8.343, 5.844], [7.912, 2.169, 7.617], [0.241, 3.894, 8.745], [9.759, 9.385, 12.011], [2.536, 5.909, 19.417], [0.986, 3.529, 7.372], [6.335, 0.138, 7.378], [5.741, 8.171, 11.605], [4.629, 0.13, 11.181], [3.45, 8.221, 9.147], [4.907, 9.695, 5.487], [1.345, 2.18, 10.801], [9.073, 8.654, 8.343], [7.925, 6.338, 17.011], [0.516, 5.311, 12.387], [6.926, 1.244, 11.754], [0.768, 5.368, 10.779], [2.968, 3.278, 12.693], [3.53, 8.426, 12.698], [6.288, 6.966, 10.72], [6.91, 3.133, 14.202], [9.467, 5.757, 12.676], [10.083, 4.918, 9.773], [6.342, 1.71, 7.734], [2.511, 9.424, 8.557], [1.383, 8.343, 6.047], [1.487, 1.198, 13.187], [2.467, 2.821, 7.494], [5.47, 8.047, 7.427], [5.261, 2.635, 6.918], [7.792, 3.729, 12.988], [9.355, 0.16, 6.683], [1.267, 4.969, 6.698], [10.402, 2.577, 6.608], [9.43, 6.233, 9.084], [3.481, 10.419, 5.898], [10.253, 1.352, 8.858], [1.771, 10.312, 9.653], [5.195, 6.398, 9.654], [2.72, 5.62, 6.377], [4.476, 3.75, 12.504], [8.895, 4.21, 10.634], [5.904, 1.666, 9.284], [5.652, 9.98, 13.495], [8.077, 4.766, 16.502], [7.583, 8.795, 6.098], [6.082, 9.27, 6.563], [5.619, 1.466, 10.869], [4.815, 9.353, 12.239], [8.91, 7.674, 9.569], [2.229, 6.995, 5.613], [10.132, 0.211, 11.158], [9.071, 9.065, 6.754], [2.196, 9.582, 5.328], [7.467, 1.605, 14.532], [1.453, 8.596, 7.653], [3.56, 4.339, 5.71], [7.329, 7.644, 9.717], [3.37, 10.364, 7.539], [0.474, 8.922, 12.933], [4.518, 7.212, 8.436], [3.714, 2.834, 6.397], [8.454, 9.682, 12.857], [9.614, 8.183, 10.9], [1.578, 2.552, 12.379], [8.265, 4.872, 11.99], [0.553, 3.748, 12.857], [0.635, 0.886, 10.126], [4.993, 2.948, 11.201], [3.457, 1.497, 5.467], [0.249, 9.813, 21.645], [3.753, 2.039, 21.854], [1.624, 6.309, 13.001], [9.273, 3.01, 20.127], [5.722, 0.677, 19.559], [7.252, 0.567, 23.234], [3.717, 1.918, 18.408], [7.247, 9.813, 21.647], [5.306, 1.924, 16.425], [10.402, 7.434, 15.448], [1.864, 3.093, 20.074], [5.499, 6.974, 23.665], [7.115, 7.01, 19.204], [3.751, 0.566, 23.233], [0.49, 6.243, 19.612], [7.557, 10.227, 19.496], [9.125, 8.121, 16.715], [2.0, 8.404, 22.13], [9.0, 3.158, 22.15], [8.998, 4.532, 23.619], [2.001, 1.717, 23.669], [8.992, 0.777, 16.418], [5.5, 8.404, 22.13], [0.197, 9.486, 19.387], [0.682, 3.31, 16.656], [6.019, 2.47, 18.315], [1.395, 8.13, 14.422], [3.853, 7.53, 19.495], [3.624, 0.355, 19.576], [7.249, 5.824, 23.244], [3.749, 5.824, 23.244], [2.422, 3.978, 17.416], [8.999, 6.973, 23.665], [5.498, 9.778, 23.597], [10.43, 2.096, 17.943], [1.998, 4.532, 23.618], [5.501, 3.156, 22.15], [5.323, 3.344, 20.031], [4.421, 5.376, 12.463], [2.395, 2.215, 15.719], [0.249, 5.823, 23.243], [4.826, 3.966, 17.587], [3.748, 4.564, 21.664], [0.251, 0.567, 23.233], [7.596, 1.112, 17.866], [7.402, 8.659, 18.12], [5.678, 8.353, 20.115], [0.249, 4.565, 21.663], [5.5, 4.532, 23.618], [7.25, 4.566, 21.664], [8.879, 8.554, 20.1], [0.25, 2.042, 21.854], [9.003, 9.776, 23.598], [1.999, 6.973, 23.663], [10.459, 1.65, 15.411], [3.75, 7.287, 21.848], [0.249, 7.287, 21.846], [9.0, 8.403, 22.13], [3.683, 9.229, 18.493], [9.395, 0.526, 19.825], [2.002, 3.156, 22.15], [9.001, 1.716, 23.672], [7.25, 7.287, 21.847], [7.252, 2.042, 21.855], [9.551, 4.343, 16.025], [10.005, 9.88, 17.489], [3.498, 4.079, 19.222], [5.503, 1.716, 23.672], [2.001, 9.779, 23.598], [1.82, 8.227, 20.092], [0.031, 7.611, 18.308], [3.745, 9.812, 21.645], [5.27, 6.251, 18.887], [7.023, 4.213, 15.424], [1.895, 9.788, 15.308], [4.542, 8.128, 15.671], [5.482, 10.395, 16.112], [1.525, 0.929, 14.877], [5.348, 3.203, 13.776], [1.552, 0.524, 19.598], [3.403, 6.642, 13.045], [7.027, 5.832, 11.595], [0.253, 1.943, 19.729], [7.693, 3.931, 17.923], [8.761, 5.902, 19.751], [0.093, 4.743, 18.411], [8.303, 9.608, 15.656], [3.706, 2.794, 16.734], [8.999, 4.292, 19.057], [3.14, 6.879, 14.806], [7.213, 0.319, 13.199]]}, "structure_after_r2SCAN": {"cell_angstrom": [10.5, 10.5, 29.0], "elements": "Si O O O O Si O Si O O O O O O O O Si O O O O Si Si O Si Si Si Si O O O O O O O O O Si O O O Si Si O O O Si O Si Si Si Si O O Si O O O O O O O Si Si O O Si Si O Si O O O O O O O Hf O O O O O O Hf Hf Hf Hf Hf Hf Hf O O Hf Hf Hf Hf Hf Hf Hf Hf Hf Hf O O O O O Hf O O O Hf O O Hf O O O O O O O O O O O O O Hf O O Hf O O O O O Hf O O O O O O O O Hg Hg Al O O Al O Al O O O O Al Al O Al", "tags": "0000011001100101111111111000100010000001101111100111010010010100111111102211121211121211122221211111122122122111212211122212221222112222111221121111111111111111111", "positions_angstrom": [[9.438, 1.567, 7.464], [3.667, 6.087, 7.623], [10.252, 8.343, 5.844], [7.912, 2.169, 7.617], [0.241, 3.894, 8.745], [9.666, 9.347, 11.997], [2.211, 5.439, 19.85], [0.986, 3.529, 7.372], [6.335, 0.138, 7.378], [5.768, 8.2, 11.528], [4.551, 0.144, 11.157], [3.45, 8.221, 9.147], [4.907, 9.695, 5.487], [1.266, 2.084, 10.955], [9.073, 8.654, 8.343], [7.627, 5.956, 17.411], [0.463, 5.329, 12.422], [6.825, 1.318, 11.707], [0.743, 5.397, 10.827], [2.915, 2.878, 12.915], [3.494, 8.394, 12.586], [6.284, 6.937, 10.688], [6.818, 3.091, 14.247], [9.422, 5.782, 12.721], [10.08, 4.92, 9.784], [6.342, 1.71, 7.734], [2.511, 9.424, 8.557], [1.383, 8.343, 6.047], [1.021, 1.2, 13.42], [2.467, 2.821, 7.494], [5.47, 8.047, 7.427], [5.261, 2.635, 6.918], [7.754, 3.802, 13.132], [9.355, 0.16, 6.683], [1.267, 4.969, 6.698], [10.402, 2.577, 6.608], [9.43, 6.233, 9.084], [3.481, 10.419, 5.898], [10.253, 1.352, 8.858], [1.772, 10.31, 9.666], [5.171, 6.372, 9.66], [2.72, 5.62, 6.377], [4.279, 3.655, 12.616], [8.892, 4.237, 10.699], [5.834, 1.71, 9.275], [5.62, 9.89, 13.411], [7.798, 4.411, 16.836], [7.583, 8.795, 6.098], [6.082, 9.27, 6.563], [5.503, 1.523, 10.84], [4.734, 9.295, 12.086], [8.908, 7.665, 9.551], [2.229, 6.995, 5.613], [10.078, 0.135, 11.124], [9.071, 9.065, 6.754], [2.196, 9.582, 5.328], [7.239, 1.523, 14.458], [1.453, 8.596, 7.653], [3.56, 4.339, 5.71], [7.331, 7.579, 9.683], [3.37, 10.364, 7.539], [0.295, 8.886, 13.032], [4.518, 7.212, 8.436], [3.714, 2.834, 6.397], [8.347, 9.67, 12.824], [9.564, 8.125, 10.929], [1.416, 2.448, 12.539], [8.22, 4.886, 12.045], [0.565, 3.794, 12.916], [0.601, 0.848, 10.131], [4.804, 2.958, 11.238], [3.457, 1.497, 5.467], [-0.079, 9.356, 22.032], [3.425, 1.582, 22.24], [1.507, 6.321, 13.186], [8.925, 2.545, 20.503], [5.343, 0.205, 19.932], [6.924, 0.11, 23.621], [3.322, 1.445, 18.826], [6.92, 9.356, 22.034], [4.71, 1.258, 16.767], [10.13, 7.204, 15.723], [1.532, 2.64, 20.468], [5.172, 6.517, 24.052], [6.821, 6.581, 19.583], [3.423, 0.108, 23.619], [0.136, 5.717, 20.035], [7.204, 9.775, 19.904], [8.828, 7.73, 17.074], [1.672, 7.947, 22.516], [8.673, 2.7, 22.536], [8.67, 4.074, 24.005], [1.673, 1.26, 24.056], [8.811, 0.342, 17.0], [5.172, 7.947, 22.516], [-0.128, 8.986, 19.826], [0.328, 2.956, 17.085], [5.644, 1.96, 18.652], [0.966, 7.955, 14.538], [3.55, 7.003, 19.935], [3.281, -0.111, 19.971], [6.921, 5.366, 23.631], [3.422, 5.367, 23.63], [2.083, 3.557, 17.87], [8.671, 6.516, 24.051], [5.171, 9.321, 23.983], [10.121, 1.635, 18.332], [1.67, 4.074, 24.005], [5.173, 2.699, 22.537], [5.025, 2.843, 20.386], [4.082, 5.273, 12.673], [1.992, 1.952, 16.007], [-0.078, 5.366, 23.629], [4.497, 3.432, 17.927], [3.42, 4.107, 22.051], [-0.077, 0.11, 23.619], [7.263, 0.686, 18.281], [7.105, 8.246, 18.514], [5.323, 7.935, 20.48], [-0.079, 4.108, 22.05], [5.172, 4.075, 24.005], [6.922, 4.109, 22.05], [8.524, 8.071, 20.487], [-0.078, 1.585, 22.241], [8.675, 9.319, 23.984], [1.671, 6.516, 24.05], [10.027, 1.361, 15.785], [3.422, 6.83, 22.234], [-0.079, 6.83, 22.233], [8.672, 7.946, 22.516], [3.404, 8.732, 18.716], [9.069, 0.047, 20.18], [1.674, 2.699, 22.536], [8.673, 1.259, 24.058], [6.922, 6.83, 22.233], [6.924, 1.584, 22.242], [9.308, 4.08, 16.392], [9.833, 9.394, 17.901], [3.18, 3.6, 19.652], [5.175, 1.259, 24.058], [1.673, 9.322, 23.985], [1.589, 7.835, 20.463], [-0.278, 7.114, 18.749], [3.417, 9.355, 22.031], [4.954, 5.755, 19.34], [6.838, 3.942, 15.642], [1.469, 9.629, 15.491], [3.307, 8.319, 16.66], [5.031, 10.671, 15.215], [1.059, 0.785, 15.076], [5.268, 3.171, 13.808], [1.232, 0.055, 20.001], [3.285, 6.728, 13.208], [6.95, 5.814, 11.645], [-0.091, 1.474, 20.134], [7.393, 3.475, 18.187], [8.41, 5.421, 20.136], [-0.268, 4.249, 18.823], [8.095, 9.268, 16.084], [3.274, 2.353, 17.137], [8.61, 3.814, 19.431], [2.982, 7.251, 14.951], [7.194, 0.376, 13.083]]}, "run_times": ["melt and quench of 2 cells with the learned potential PET-MAD, 64 runs (163 atoms): 2,232 to 5,127 s each on 4 vCPUs (AMD EPYC, Intel Xeon).", "r²SCAN relaxation, 123 runs (163 atoms): 96 to 1,731 s each on 16 vCPUs (AMD EPYC, Intel Xeon).", "HSE06 single point, 3 runs (163 atoms): 412 to 767 s each on 16 vCPUs (AMD EPYC, Intel Xeon)."]}